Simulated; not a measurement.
{"molecule": "MoCl2Br", "what": "How bromodichloromolybdenum ionises, takes up an electron and breaks into ions, in the gas", "formula": "BrCl2Mo", "about": "Each species is calculated as one molecule in vacuum, in its lowest form found. Molecules are chosen to fill series, and some have never been made.", "series": ["The ions of MCl2Br, in the gas", "The ions of MoCl2X, in the gas", "The ions of MoClₙBr, in the gas", "The ions of MoCl₃₋ₙBrₙ, in the gas", "The ions of MoCl2Brₙ, in the gas", "Ions by the loss of Cl from MCl2Br, in the gas", "Ions by the loss of Cl from MoCl2X, in the gas", "Ions by the loss of Cl from MoClₙBr, in the gas", "Ions by the loss of Cl from MoCl₃₋ₙBrₙ, in the gas", "Ions by the loss of Cl from MoCl2Brₙ, in the gas", "Ions by the loss of Br from MCl2Br, in the gas", "Ions by the loss of X from MoCl2X, in the gas", "Ions by the loss of Br from MoClₙBr, in the gas", "Ions by the loss of Br from MoCl₃₋ₙBrₙ, in the gas", "Ions by the loss of Br from MoCl2Brₙ, in the gas"], "method": {"program": "PySCF 2.15.1, with density fitting. Our own code converges most of its orbitals, by direct minimisation, moves the atoms, and does some of its sums in a faster order.", "structures": "Relaxed in ωB97X-D3(BJ) and def2-TZVP (def2-SVP on C and H past 12 atoms), with core potentials beyond Kr, and with diffuse s and p functions for an anion. Differences of its forces gave the harmonic vibrations. Hirshfeld's charges and spins rest on spherical, spin-restricted Hartree–Fock atoms in their ground configurations, with fractional fillings.", "search": "A neutral's shapes, conformers and spins were searched with the learned potential OrbMol-v2, and then with DFT. Each ion was relaxed in its likely spins, first in def2-SVP, from the neutral's structure, from forms that the potential proposed and, with up to 8 atoms, from stretched and bent ones. It's the lowest form that any start reached, even if its bonds changed. Other isomers weren't searched for, and may lie lower.", "energies": "Differences of single points on those structures, with all electrons and scalar relativity (X2C), in x2c-TZVPPall with diffuse s, p and d functions (on H, x2c-TZVPall with a diffuse s). Each electronic state is the lowest found in ωB97X-D3(BJ), and the other methods start from it. Open shells are unrestricted, and so is a singlet where that was found to lower it. The main method is ωB97M-V, whose VV10 term is added after convergence, and B2GP-PLYP is a double hybrid. Each species has the spin that is lowest in ωB97M-V, unless all three other functionals put another lower. PBE0, and r²SCAN more so, tend to spread a hole or an extra electron too widely, which makes such ions too stable. An anion counts only if it holds its electron, in ωB97M-V and at its own structure, since the energy of one that doesn't depends on the basis.", "CCSD(T)": "On BHandHLYP's determinant of the same state, in x2c-QZVPPall with diffuse s to f functions (on H, x2c-TZVPPall with diffuse s and p). The empty orbitals are cut to the natural ones with fillings over about 10⁻⁴, and MP2 adds the rest. The valence is correlated, with the outer core of groups 1 to 12 and the filled d shell of groups 13 and 14. It isn't extrapolated to a complete basis.", "shared_terms": "Every method's value includes the same spin–orbit shift, from two-component X2C with Boettger's screening, in a split-valence basis, with 30% exact and 70% non-collinear Slater exchange, whose spin part is scaled where a transition metal's spin would otherwise change. In tests that scaling itself lowered a state by up to 0.14 eV (2% of an ionisation energy), and which states had it isn't recorded. The shift can also miss much of a degenerate level's lowering, which matters most in small radicals of heavy metals. Adiabatic values and thresholds are for 0 K, with the same unscaled zero-point energies. Vertical ones have none. An affinity is positive where the anion lies below the neutral.", "neutrals_whose_search_was_refined_in_PBE0-D3(BJ)_in_dft": ["MoCl2"]}, "checks_against_measurements": ["On 24 measured vertical ionisation energies of transition metals' compounds (d⁰ and d¹⁰ halides and oxides, metallocenes and two carbonyls), ωB97M-V is off by a mean of 0.22 eV (2.3%), which passes the limit of 5% that was set beforehand, as do its trends. It had no case like this one, so this counts as unchecked.", "On 23 measured adiabatic ionisation energies of transition metals' compounds (small oxides, carbonyls, Cp compounds and three monofluorides), ωB97M-V is off by a mean of 0.22 eV (2.9%), which passes the limit of 5% that was set beforehand, as do its trends. It had no case like this one, so this counts as unchecked.", "On 36 measured adiabatic electron affinities of transition metals' compounds (mostly oxides and carbonyls, with only two halides), ωB97M-V is off by a mean of 0.20 eV (9.8%), which passes the limit of 12% that was set beforehand, as do its trends. It had no case like this one, so this counts as unchecked.", "On 14 measured vertical detachment energies (two thirds of them of metal halides' closed-shell anions), ωB97M-V is off by a mean of 0.13 eV (2.7%), but that is too few to judge. It gave no value for 1 more. Its mean signed error is -2.0%, and its largest is 0.22 eV. Its differences between related molecules are 17% off, and 5 of the 5 that are clearly not zero have the right sign. The other methods' mean errors are PBE0-D3(BJ) 11.1% on 14, r²SCAN-D4 15.0% on 14, B2GP-PLYP-D3(BJ) 5.4% on 14, CCSD(T) 1.2% on 14.", "On 16 measured thresholds of dissociative ionisation (of halomethanes, three hydrides and three carbonyls), ωB97M-V is off by a mean of 0.25 eV (2.1%), which passes the limit of 3% that was set beforehand, as do its trends. It had no case like this one, so this counts as unchecked.", "Vertical affinities and the other thresholds have no check of their own."], "check_of_the_search": "120 of these molecules, of up to 25 atoms, were drawn at random and calculated again from other starts, with twice the search. Of 63 main-group ones, 59 kept their ionisation energies and adiabatic affinity within 0.05 eV (about 0.5% of an ionisation energy), and in 1 a value changed by over 0.2 eV or only one search found the ion. Of 57 with a transition metal, 54 kept their ionisation energies and adiabatic affinity within 0.05 eV (about 0.5% of an ionisation energy), and in none a value changed by over 0.2 eV or only one search found the ion.", "check_in_a_second_code": "Psi4 1.11 repeated ωB97M-V's single points for 56 small molecules drawn at random, from its own first guess and with no search for the electronic state. Of 99 adiabatic ionisation energies and affinities, 88 agree within 0.02 eV (about 0.2% of an ionisation energy, or 1% of an affinity), and 9 differ by over 0.1 eV. In 8 of those Psi4's total energies are the higher, as they would be if it stopped in a higher state. The median difference is 0.3 meV. ", "ionisation": {"vertical_ionisation_energy": {"eV": {"ωB97M-V": 9.21, "PBE0-D3(BJ)": 9.04, "r²SCAN-D4": 8.77, "B2GP-PLYP-D3(BJ)": 8.86, "CCSD(T)": 8.99}, "agreement": "They agree on its sign, and span 0.44 eV (5% of ωB97M-V's).", "of_which_eV": {"spin–orbit": -0.03}}, "adiabatic_ionisation_energy": {"eV": {"ωB97M-V": 9.0, "PBE0-D3(BJ)": 8.85, "r²SCAN-D4": 8.65, "B2GP-PLYP-D3(BJ)": 8.71, "CCSD(T)": 8.86}, "agreement": "They agree on its sign, and span 0.35 eV (4% of ωB97M-V's).", "of_which_eV": {"zero-point": 0.01, "spin–orbit": -0.01}}, "the_ion's_relaxation_from_the_neutral's_structure_in_ωB97M-V_eV": -0.23, "the_orbital_that_is_emptied_in_ωB97M-V": {"percent_on": {"Mo 4d": 66, "Br 4p": 24, "Cl 3p": 8}, "rms_radius_Å": 1.7, "without_that_electron_it_is_a": "triplet"}}, "attachment": {"vertical_electron_affinity": {"eV": {"ωB97M-V": 1.9, "PBE0-D3(BJ)": 1.85, "r²SCAN-D4": 1.74, "B2GP-PLYP-D3(BJ)": 1.79, "CCSD(T)": 1.87}, "agreement": "They agree on its sign, and span 0.16 eV (8% of ωB97M-V's).", "of_which_eV": {"spin–orbit": 0.01}}, "adiabatic_electron_affinity": {"eV": {"ωB97M-V": 2.62, "PBE0-D3(BJ)": 2.48, "r²SCAN-D4": 2.39, "B2GP-PLYP-D3(BJ)": 2.47, "CCSD(T)": 2.58}, "agreement": "They agree on its sign, and span 0.23 eV (9% of ωB97M-V's).", "of_which_eV": {"zero-point": 0.02, "spin–orbit": 0.0}}, "anion's_vertical_detachment_energy": {"eV": {"ωB97M-V": 3.21, "PBE0-D3(BJ)": 3.1, "r²SCAN-D4": 2.96, "B2GP-PLYP-D3(BJ)": 3.07, "CCSD(T)": 3.15}, "agreement": "They agree on its sign, and span 0.25 eV (8% of ωB97M-V's).", "of_which_eV": {"spin–orbit": -0.01}}, "the_ion's_relaxation_from_the_neutral's_structure_in_ωB97M-V_eV": -0.71, "the_extra_electron's_orbital_in_the_relaxed_anion_in_ωB97M-V": {"percent_on": {"Mo 4d": 64, "Cl 3p": 20, "Br 4p": 11, "beyond the free atoms' filled and partly filled shells": 4}, "rms_radius_Å": 1.8, "without_that_electron_it_is_a": "quartet"}}, "breaking": {"a_threshold_is": "The least energy that an electron has to bring, for two parts at rest in their lowest forms. An ion can appear later than that, since no barrier or rate of breaking is calculated, and attachment happens only at the molecule's resonances, which aren't calculated either. A negative threshold means that the step gives out energy. To break a bond into neutrals or an ion pair, an electron usually has to excite the molecule first, which can take several eV more than the energy given. Only the breaks that are listed were calculated, and another, such as one within a ligand or the loss of H2 or HX, may need less.", "breaks": [{"parts": [{"species": "MoClBr", "name": "bromochloromolybdenum", "spins": {"MoClBr": "quintet", "MoClBr⁺": "quartet", "MoClBr⁻": "sextet"}, "in_ωB97M-V_eV": {"adiabatic ionisation energy": 8.61, "adiabatic electron affinity": 2.47}}, {"species": "Cl", "name": "chlorine atom", "spins": {"Cl": "doublet", "Cl⁺": "triplet", "Cl⁻": "singlet"}, "in_ωB97M-V_eV": {"adiabatic ionisation energy": 12.99, "adiabatic electron affinity": 3.59}}], "thresholds": [{"bond dissociation energy at 0 K": "MoCl2Br → MoClBr + Cl", "eV": {"ωB97M-V": 3.91, "PBE0-D3(BJ)": 3.93, "r²SCAN-D4": 4.03, "B2GP-PLYP-D3(BJ)": 3.99, "CCSD(T)": 3.91}, "agreement": "They agree on its sign, and span 0.12 eV (3% of ωB97M-V's).", "of_which_eV": {"zero-point": -0.04, "spin–orbit": -0.04}}, {"dissociative ionisation": "e⁻ + MoCl2Br → MoClBr⁺ + Cl + 2 e⁻", "eV": {"ωB97M-V": 12.52, "PBE0-D3(BJ)": 12.46, "r²SCAN-D4": 12.44, "B2GP-PLYP-D3(BJ)": 12.42, "CCSD(T)": 12.43}, "agreement": "They agree on its sign, and span 0.10 eV (1% of ωB97M-V's).", "of_which_eV": {"zero-point": -0.03, "spin–orbit": -0.05}, "dissociation_energy_of_MoCl2Br⁺_into_these_in_ωB97M-V_eV": 3.52}, {"dissociative ionisation": "e⁻ + MoCl2Br → MoClBr + Cl⁺ + 2 e⁻", "eV": {"ωB97M-V": 16.89, "PBE0-D3(BJ)": 16.91, "r²SCAN-D4": 17.06, "B2GP-PLYP-D3(BJ)": 16.87, "CCSD(T)": 16.81}, "agreement": "They agree on its sign, and span 0.25 eV (1% of ωB97M-V's).", "of_which_eV": {"zero-point": -0.04, "spin–orbit": -0.01}, "dissociation_energy_of_MoCl2Br⁺_into_these_in_ωB97M-V_eV": 7.89}, {"dissociative attachment": "e⁻ + MoCl2Br → MoClBr⁻ + Cl", "eV": {"ωB97M-V": 1.43, "PBE0-D3(BJ)": 1.45, "r²SCAN-D4": 1.59, "B2GP-PLYP-D3(BJ)": 1.52, "CCSD(T)": 1.34}, "agreement": "They agree on its sign, and span 0.25 eV (17% of ωB97M-V's).", "of_which_eV": {"zero-point": -0.05, "spin–orbit": -0.03}, "dissociation_energy_of_MoCl2Br⁻_into_these_in_ωB97M-V_eV": 4.05}, {"dissociative attachment": "e⁻ + MoCl2Br → MoClBr + Cl⁻", "eV": {"ωB97M-V": 0.32, "PBE0-D3(BJ)": 0.41, "r²SCAN-D4": 0.46, "B2GP-PLYP-D3(BJ)": 0.48, "CCSD(T)": 0.39}, "agreement": "They agree on its sign, and span 0.16 eV (50% of ωB97M-V's).", "of_which_eV": {"zero-point": -0.04, "spin–orbit": 0.0}, "dissociation_energy_of_MoCl2Br⁻_into_these_in_ωB97M-V_eV": 2.94}, {"ion pair": "e⁻ + MoCl2Br → MoClBr⁺ + Cl⁻ + e⁻", "eV": {"ωB97M-V": 8.94, "PBE0-D3(BJ)": 8.94, "r²SCAN-D4": 8.87, "B2GP-PLYP-D3(BJ)": 8.91, "CCSD(T)": 8.91}, "agreement": "They agree on its sign, and span 0.07 eV (1% of ωB97M-V's).", "of_which_eV": {"zero-point": -0.03, "spin–orbit": -0.01}}]}, {"parts": [{"species": "MoCl2", "name": "molybdenum dichloride", "spins": {"MoCl2": "quintet", "MoCl2⁺": "quartet", "MoCl2⁻": "sextet"}, "in_ωB97M-V_eV": {"adiabatic ionisation energy": 8.69, "adiabatic electron affinity": 2.35}}, {"species": "Br", "name": "bromine atom", "spins": {"Br": "doublet", "Br⁺": "triplet", "Br⁻": "singlet"}, "in_ωB97M-V_eV": {"adiabatic ionisation energy": 11.71, "adiabatic electron affinity": 3.23}}], "thresholds": [{"bond dissociation energy at 0 K": "MoCl2Br → MoCl2 + Br", "eV": {"ωB97M-V": 3.23, "PBE0-D3(BJ)": 3.35, "r²SCAN-D4": 3.45, "B2GP-PLYP-D3(BJ)": 3.43, "CCSD(T)": 3.31}, "agreement": "They agree on its sign, and span 0.22 eV (7% of ωB97M-V's).", "of_which_eV": {"zero-point": -0.03, "spin–orbit": -0.15}}, {"dissociative ionisation": "e⁻ + MoCl2Br → MoCl2⁺ + Br + 2 e⁻", "eV": {"ωB97M-V": 11.92, "PBE0-D3(BJ)": 11.99, "r²SCAN-D4": 11.98, "B2GP-PLYP-D3(BJ)": 11.98, "CCSD(T)": 11.93}, "agreement": "They agree on its sign, and span 0.07 eV (1% of ωB97M-V's).", "of_which_eV": {"zero-point": -0.02, "spin–orbit": -0.16}, "dissociation_energy_of_MoCl2Br⁺_into_these_in_ωB97M-V_eV": 2.92}, {"dissociative ionisation": "e⁻ + MoCl2Br → MoCl2 + Br⁺ + 2 e⁻", "eV": {"ωB97M-V": 14.94, "PBE0-D3(BJ)": 15.1, "r²SCAN-D4": 15.27, "B2GP-PLYP-D3(BJ)": 15.1, "CCSD(T)": 14.99}, "agreement": "They agree on its sign, and span 0.33 eV (2% of ωB97M-V's).", "of_which_eV": {"zero-point": -0.03, "spin–orbit": -0.2}, "dissociation_energy_of_MoCl2Br⁺_into_these_in_ωB97M-V_eV": 5.94}, {"dissociative attachment": "e⁻ + MoCl2Br → MoCl2⁻ + Br", "eV": {"ωB97M-V": 0.87, "PBE0-D3(BJ)": 0.97, "r²SCAN-D4": 1.12, "B2GP-PLYP-D3(BJ)": 1.06, "CCSD(T)": 0.86}, "agreement": "They agree on its sign, and span 0.26 eV (30% of ωB97M-V's).", "of_which_eV": {"zero-point": -0.04, "spin–orbit": -0.14}, "dissociation_energy_of_MoCl2Br⁻_into_these_in_ωB97M-V_eV": 3.49}, {"dissociative attachment": "e⁻ + MoCl2Br → MoCl2 + Br⁻", "eV": {"ωB97M-V": 0.0, "PBE0-D3(BJ)": 0.09, "r²SCAN-D4": 0.13, "B2GP-PLYP-D3(BJ)": 0.19, "CCSD(T)": 0.05}, "agreement": "They leave its sign open, as one is within 0.05 eV of zero, and span 0.19 eV.", "of_which_eV": {"zero-point": -0.03, "spin–orbit": 0.01}, "dissociation_energy_of_MoCl2Br⁻_into_these_in_ωB97M-V_eV": 2.61}, {"ion pair": "e⁻ + MoCl2Br → MoCl2⁺ + Br⁻ + e⁻", "eV": {"ωB97M-V": 8.69, "PBE0-D3(BJ)": 8.73, "r²SCAN-D4": 8.65, "B2GP-PLYP-D3(BJ)": 8.75, "CCSD(T)": 8.67}, "agreement": "They agree on its sign, and span 0.10 eV (1% of ωB97M-V's).", "of_which_eV": {"zero-point": -0.02, "spin–orbit": 0.0}}]}], "notes": ["In ωB97M-V the lowest dissociative ionisation here is e⁻ + MoCl2Br → MoCl2⁺ + Br + 2 e⁻, at 11.92 eV. It's the lowest in the other methods too.", "In ωB97M-V the lowest dissociative attachment here is e⁻ + MoCl2Br → MoCl2 + Br⁻, at -0.00 eV. It's the lowest in the other methods too."]}, "structures": [{"species": "MoCl2Br", "spin": "quartet", "⟨S²⟩_in_ωB97M-V": 3.77, "spins_relaxed": ["doublet", "quartet"], "starts_relaxed": {"by the learned potential": 22, "by DFT": 10}, "in_ωB97X-D3(BJ)": {"parts": [{"part": "Mo", "count": 1, "Hirshfeld_charge_e": 0.53, "Hirshfeld_spin": 2.69}, {"part": "Cl", "count": 2, "distances_Å": {"Mo–Cl": 2.235}, "Hirshfeld_charge_e": -0.18, "Hirshfeld_spin": 0.1}, {"part": "Br", "count": 1, "distances_Å": {"Mo–Br": 2.377}, "Hirshfeld_charge_e": -0.16, "Hirshfeld_spin": 0.1}], "angles_degrees": {"Br–Mo–Cl": [120], "Cl–Mo–Cl": [120]}, "zero_point_energy_eV": 0.088, "harmonic_wavenumbers_cm⁻¹": "64 80 96 304 426 455", "atoms_Å": "Mo 0.000 0.000 0.000; Cl 0.513 -2.172 0.124; Cl -2.020 0.645 -0.705; Br 1.611 1.633 0.622"}}, {"species": "MoCl2Br⁺", "spin": "triplet", "⟨S²⟩_in_ωB97M-V": 2.01, "spins_relaxed": ["singlet", "triplet", "quintet"], "electronic_energies_of_other_low_spins_over_this_one_eV": {"singlet": {"ωB97M-V": 0.23, "PBE0-D3(BJ)": 0.28, "r²SCAN-D4": 0.21, "B2GP-PLYP-D3(BJ)": 0.25, "note": "This is a mixture of spins (⟨S²⟩ is 0.80 in ωB97M-V), so the pure singlet's gap may differ much. It's probably about twice as large."}}, "starts_relaxed": {"by the learned potential": 44, "by DFT": 17}, "in_ωB97X-D3(BJ)": {"parts": [{"part": "Mo", "count": 1, "Hirshfeld_charge_e": 0.8, "Hirshfeld_spin": 1.8}, {"part": "Cl", "count": 2, "distances_Å": {"Mo–Cl": 2.151}, "Hirshfeld_charge_e": 0.06, "Hirshfeld_spin": 0.02}, {"part": "Br", "count": 1, "distances_Å": {"Mo–Br": 2.303}, "Hirshfeld_charge_e": 0.08, "Hirshfeld_spin": 0.16}], "angles_degrees": {"Br–Mo–Cl": [115], "Cl–Mo–Cl": [131]}, "zero_point_energy_eV": 0.095, "harmonic_wavenumbers_cm⁻¹": "18 59 110 355 486 503", "atoms_Å": "Mo 0.000 0.000 0.000; Cl 0.690 -2.030 0.174; Cl -1.894 0.789 -0.646; Br 1.520 1.591 0.679"}}, {"species": "MoCl2Br⁻", "spin": "quintet", "⟨S²⟩_in_ωB97M-V": 6.01, "spins_relaxed": ["singlet", "triplet", "quintet"], "starts_relaxed": {"by the learned potential": 44, "by DFT": 18}, "in_ωB97X-D3(BJ)": {"parts": [{"part": "Mo", "count": 1, "Hirshfeld_charge_e": 0.27, "Hirshfeld_spin": 3.57}, {"part": "Cl", "count": 1, "distances_Å": {"Mo–Cl": 2.348}, "Hirshfeld_charge_e": -0.4, "Hirshfeld_spin": 0.15}, {"part": "Cl", "count": 1, "distances_Å": {"Mo–Cl": 2.391}, "Hirshfeld_charge_e": -0.43, "Hirshfeld_spin": 0.14}, {"part": "Br", "count": 1, "distances_Å": {"Mo–Br": 2.541}, "Hirshfeld_charge_e": -0.44, "Hirshfeld_spin": 0.14}], "angles_degrees": {"Br–Mo–Cl": [113, 146], "Cl–Mo–Cl": [101]}, "zero_point_energy_eV": 0.066, "harmonic_wavenumbers_cm⁻¹": "11 78 80 215 325 353", "atoms_Å": "Mo 0.000 0.000 0.000; Cl 0.416 -2.309 0.074; Cl -2.248 0.046 -0.813; Br 1.984 1.394 0.759"}}], "run_times": ["search over shapes, conformers and spins, with the learned potential OrbMol-v2, 2 runs (3 to 4 atoms): 12 s each on 4 vCPUs (AMD EPYC, Intel Xeon).", "ωB97X-D3(BJ) relaxations of a neutral species, with its vibrations, and its single points in four functionals and with spin–orbit coupling, and its ions at that structure, its Hartree–Fock orbitals and its dipole in small fields, in PySCF, 5 runs (1 to 4 atoms): 18 to 997 s each on 4 vCPUs (AMD EPYC, Intel Xeon).", "CCSD(T) in a quadruple-zeta basis, in PySCF, 6 runs (4 atoms): 407 to 967 s each on 16 vCPUs (AMD EPYC).", "search over the ions' shapes, conformers and spins, with the learned potential OrbMol-v2, 3 runs (3 to 4 atoms): 19 to 24 s each on 4 vCPUs (AMD EPYC, Intel Xeon).", "ωB97X-D3(BJ) relaxations of a cation, with its vibrations, and its single points in four functionals and with spin–orbit coupling, in PySCF, 5 runs (1 to 4 atoms): 14 to 1,195 s each on 4 vCPUs (AMD EPYC, Intel Xeon).", "ωB97X-D3(BJ) relaxations of an anion, with its vibrations, and its single points in four functionals and with spin–orbit coupling, in PySCF, 5 runs (1 to 4 atoms): 13 to 1,097 s each on 4 vCPUs (AMD EPYC, Intel Xeon).", "CCSD(T) in a quadruple-zeta basis, in PySCF, 12 runs (3 atoms): 208 to 489 s each on 8 vCPUs (AMD EPYC, Intel Xeon).", "CCSD(T) in a quadruple-zeta basis, in PySCF, 6 runs (1 atoms): 6 to 16 s each on 4 vCPUs (AMD EPYC)."]}